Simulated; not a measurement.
{"formula": "AgHg2AlTe4", "space_group": "I-42m", "property": "infrared spectrum", "method": {"name": "r²SCAN+rVV10, from the harmonic vibrations at Γ and the Born charges, with the response to a field in r²SCAN", "program": "dft", "known_error": "In our tests of r²SCAN on 200 measured infrared and Raman lines of 41 crystals, half of the frequencies were within 1.6% and nine in ten within 7%, soft ones worst, but no intensity was compared with a measurement."}, "notes": ["By symmetry, the optical modes are 2A1 + 2B1, seen in Raman spectra alone; 4B2 + 6E, seen in both Raman and infrared spectra; and A2, seen in neither.", "The lines are at their harmonic, transverse frequencies. Stability away from Γ wasn't calculated. Only some are described one by one, mostly the strongest. Intensities are areas, averaged over directions and for a mole of the formula as it's written. A relative one has the largest as 100. Brackets give the direction of the field that is absorbed. Only the main shares of the kinetic energy are given. A line with no motion named may still stretch bonds.", "The remaining notes are on the crystal's structure and ground state.", "The ground state's two gaps alone don't show whether spin–orbit coupling has inverted the bands.", "r²SCAN+rVV10 puts Cu's and Ag's filled d levels too high, so such a compound's gap is typically 0.6 to 1.1 eV too narrow, and can close.", "With spin–orbit coupling a gap in r²SCAN+rVV10 is usually too narrow, unless the bands are inverted, so it needn't be nearer the real one than the gap without."], "caution": "Some of these results are doubtful; see the notes after them.", "values": {"infrared_active_lines": 10, "strongest_line_cm-1": null}, "structure": {"cell": {"a": 6.434, "c": 12.532}, "sites": [["Ag", "2a", 0, 0, 0], ["Hg", "4d", 0, 0.5, 0.25], ["Al", "2b", 0, 0, 0.5], ["Te", "8i", 0.2401, 0.2401, 0.3833]], "relaxed_in": "r²SCAN+rVV10", "starting_structure": "a calculated one from the Alexandria database"}, "ground_state": {"method": "r²SCAN+rVV10", "program": "dft", "energy_above_hull_meV_per_atom": 2, "magnetic_order": "none"}, "notes_on_the_results": {"notes": ["The response to a field didn't converge with the k-points. The DFT code puts the error of ε∞ at 2.1. So the spectrum's numbers are only as calculated, and none but the number of lines counts as a value.", "Of the other modes, the infrared spectrum allows those at 54 and 137 cm⁻¹, and forbids those at 24, 122, 124, 141 and 149 cm⁻¹.", "The Born charges, as means over directions and each element's atoms, are 1.18 for Ag, 2.88 for Hg, 2.41 for Al and −2.34 for Te.", "The highest longitudinal wave lies at 309 cm⁻¹.", "Spin–orbit coupling may invert the bands, and these values, which leave it out, could then be far off."]}, "run_times": {"this_property": ["r²SCAN+rVV10 finite-difference Γ-point phonons with their ground state, 2 runs (8 atoms): 2.7 min (147 k-points) and 4.8 min (600 k-points) on 16 vCPUs (AMD EPYC).", "r²SCAN DFPT permittivity and Born charges with their ground state, 2 runs (8 atoms): 4.0 min (147 k-points, 320-point k-mesh for the field's response in a reduced basis) and 6.1 min (600 k-points, 600-point k-mesh for the field's response in a reduced basis) on 16 vCPUs.", "Together these used 4.7 vCPU-hours."]}}